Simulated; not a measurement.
{"formula": "CsRbSiTeSe2", "space_group": "C2/m", "property": "orbital make-up of the electronic states", "method": {"name": "r²SCAN+rVV10, with Löwdin's projections of the states", "program": "our DFT code", "known_error": "In our tests on 61 crystals, our DFT code and VASP agreed within 0.05 eV on a centre and 1 point on a share nine times in ten, but another choice of orbitals often changes a share by 10 to 60% of itself, and typically moves a centre by 0.1 eV, or by 0.3 for an early metal's d and 0.7 for a metal's p."}, "notes": ["Our DFT code projects the states on free atoms' orbitals, made orthogonal by Löwdin's method, and our own script averages over energy, so counts and shares are approximate.", "A shell's centre is the mean energy of the middle 80% of its filled states, over all its element's atoms, and its marks are the means around their 10% and 90% points. Its count includes its share of the bonds, so a formally empty shell has one too.", "Energies are from the valence-band top, and states are counted down to −17 eV. A shell may have gaps between its marks, so its centre is a mean and needn't be a level. Weight in a distant band can pull a mark far out, and the centre too.", "The shares of the highest filled and the lowest empty state are means over any states that are degenerate with them. Those within 0.3 eV can differ, since a flatter band nearby can outweigh that state.", "The empty d shell of Cs isn't projected on, so the other atoms' shares take in part of that weight.", "These states are calculated without spin–orbit coupling, which would split Cs 5p, Rb 4p, Se 4p and Te 5p.", "The remaining notes are on the crystal's structure and ground state.", "The gap in r²SCAN+rVV10 is typically 20 to 30% too narrow, by our tests."], "caution": "Some of these results are doubtful; see the notes after them.", "structure": {"cell": {"a": 14.242, "b": 7.328, "c": 10.45, "beta": 126.08}, "sites": [["Cs", "4i", 0.2187, 0, 0.839], ["Rb", "4i", 0.4245, 0, 0.6381], ["Si", "4i", 0.1164, 0, 0.1781], ["Te", "4i", 0.108, 0, 0.4062], ["Se", "4g", 0, 0.2363, 0], ["Se", "4i", 0.2929, 0, 0.2346]], "relaxed_in": "r²SCAN+rVV10", "starting_structure": "a calculated one from the Open Quantum Materials Database"}, "values": {"filled_shells": {"Cs 5p": {"electrons_per_atom": 6.0, "centre_eV": -8.17, "lower_mark_eV": -8.3, "upper_mark_eV": -8.0}, "Rb 4p": {"electrons_per_atom": 6.0, "centre_eV": -10.75, "lower_mark_eV": -10.9, "upper_mark_eV": -10.5}, "Si 3p": {"electrons_per_atom": 2.3, "centre_eV": null, "lower_mark_eV": null, "upper_mark_eV": -2.5}, "Te 5s": {"electrons_per_atom": 1.8, "centre_eV": -9.79, "lower_mark_eV": -10.9, "upper_mark_eV": -5.7}, "Te 5p": {"electrons_per_atom": 4.8, "centre_eV": -1.0, "lower_mark_eV": -3.6, "upper_mark_eV": -0.2}, "Se 4p": {"electrons_per_atom": 4.8, "centre_eV": -2.1, "lower_mark_eV": -5.3, "upper_mark_eV": -0.6}}, "shares_within_0.3_eV_of_the_valence_band_top_percent": {"Te 5p": 72, "Se 4p": 24, "the rest": 4}, "shares_within_0.3_eV_of_the_conduction_band_bottom_percent": {"Se 4p": 28, "Si 3p": 13, "Te 5p": 9, "the rest": 49}, "shares_of_the_highest_filled_state_percent": {"Te 5p": 86, "Se 4p": 12, "the rest": 2}, "shares_of_the_lowest_empty_state_percent": {"Se 4p": 26, "Si 3p": 14, "Te 5p": 6, "the rest": 54}}, "ground_state": {"method": "r²SCAN+rVV10", "program": "our DFT code", "energy_above_hull_meV_per_atom": 1, "magnetic_order": "none"}, "notes_on_the_results": {"notes": ["Part of Si 3p lies far down, among the s bands, which pull its lower mark down to −12.7 eV, and can pull its centre too, which comes out at −5.40 eV, so neither is given as a value.", "The highest energy at which Cs 5p holds most of the states is −8.03 eV, and the next band begins 1.05 eV above that. The highest energy at which Rb 4p holds most of the states is −10.63 eV, and the next band begins 0.25 eV above that.", "The rest of the states lies in shells that aren't named, such as most elements' outer s, or in no orbital, as between the atoms. At the conduction-band bottom it is so large that the named shells are a poor description. Most metals' empty p shells aren't projected on, so their neighbours' counts and shares take in part of that weight."]}, "run_times": {"this_property": ["Our DFT code, r²SCAN+rVV10 single point with density of states (12 atoms, 4×4×4 k-mesh, 9×9×9 k-mesh for the density of states): 87 s on 16 vCPUs (Intel Xeon)."]}}